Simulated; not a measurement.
{"formula": "BaCrF5", "space_group": "C2/c", "property": "band gap and magnetic moments under pressure", "method": {"name": "r²SCAN+U (U = 1 eV on Cr), from cells of slightly less and more volume with the shape and atoms relaxed, at 0 K", "program": "dft", "known_error": "In our tests of r²SCAN on nine mostly stiff crystals without moments, the gap's dE/d ln V was on average 1.0 eV from the measured one and its dE/dP 7 meV per GPa, though a soft crystal's error per GPa can be many times that, and those tests say nothing of a magnet's slopes."}, "notes": ["The remaining notes are on the crystal's structure and ground state.", "In our tests on five chlorides and bromides, the gap in r²SCAN with a U was up to 1.5 eV too narrow. We have tested no fluoride, whose gap may be several eV too narrow.", "r²SCAN+U can choose the wrong magnetic order, or give one to a crystal that really has none."], "caution": "Some of these results are doubtful; see the notes after them.", "values": {"gap_slope_with_pressure_meV_per_GPa": null, "gap_slope_with_log_volume_eV": null, "least_direct_gap_slope_with_log_volume_eV": null, "log_moment_slope_with_log_volume": null, "hydrostatic_bulk_modulus_GPa": null}, "structure": {"cell": {"a": 9.626, "b": 7.073, "c": 7.866, "beta": 113.99}, "sites": [["Ba", "4e", 0, 0.4516, 0.25], ["Cr", "4a", 0, 0, 0], ["F", "4e", 0, 0.0545, 0.25], ["F", "8f", 0.0226, 0.2662, 0.975], ["F", "8f", 0.2116, 0.0323, 0.6085]], "relaxed_in": "r²SCAN+U (U = 1 eV on Cr)", "starting_structure": "a calculated one from the Alexandria database"}, "ground_state": {"method": "r²SCAN+U", "program": "dft", "energy_above_hull_meV_per_atom": 95, "band_gap_eV": 3.19, "magnetic_order": "antiferromagnetic"}, "notes_on_the_results": {"notes": ["Under pressure the cell's shape doesn't follow smoothly, so the numbers that follow may be far off, and don't count as results. With 2% less and more volume (steps of 0.02 in ln V), and the shape and atoms relaxed, in the same magnetic order, the pressure changes by +0.35 and −1.22 GPa, which is a bulk modulus of 39.1 GPa. Each 1% of volume changes a by 1.08%, b by 0.39% and c by 0.26%, and the angles too. The r²SCAN+U gap changes by +29 meV when squeezed and by −27 meV when stretched, so dE/d ln V is −1.41 eV and dE/dP is 36.0 meV per GPa. The gap stays direct, so the least direct gap has nearly the same slope. The integral of the spin density's size, which is 0.44 μB per atom, changes by −0.06% when squeezed and by +0.08% when stretched, so d ln m/d ln V is 0.03.", "Its elastic constants didn't settle whether the structure is mechanically stable, and these results are for it with its symmetry kept.", "The remaining notes are on the crystal's structure and ground state.", "The crystal lies 95 meV per atom above another structure of this formula, one from the Materials Project in space group P2_12_12_1.", "In rougher runs, whose k-points may differ, another magnetic order lies only 3.0 meV per Cr above the one that is given, and has a gap in r²SCAN+U that is about 0.4 eV narrower."]}, "run_times": {"this_property": ["r²SCAN+U relaxation in a fixed cell, 9 runs (14 atoms, 192 k-points, spin-polarised): from 35 s (4 steps) to 2.2 min (5 steps) on 16 vCPUs, summing to 10 min.", "r²SCAN+U single point with band energies, 3 runs (14 atoms, 192 k-points, bands at 95 k-points, spin-polarised): 22 to 57 s each on 16 vCPUs, summing to 1.9 min.", "Together these used 3.2 vCPU-hours."]}}